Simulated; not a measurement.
{"formula": "IrPd3Al4", "space_group": "P4/mmm", "property": "orbital make-up of the electronic states", "method": {"name": "r²SCAN, with Löwdin's projections of the states", "program": "our DFT code", "known_error": "In our tests on 61 crystals, our DFT code and VASP agreed within 0.05 eV on a centre and 1 point on a share nine times in ten, but another choice of orbitals often changes a share by 10 to 60% of itself, and typically moves a centre by 0.1 eV, or by 0.3 for an early metal's d and 0.7 for a metal's p."}, "notes": ["Our DFT code projects the states on free atoms' orbitals, made orthogonal by Löwdin's method, and our own script averages over energy, so counts and shares are approximate.", "A shell's centre is the mean energy of the middle 80% of its filled states, over all its element's atoms, and its marks are the means around their 10% and 90% points. Its count includes its share of the bonds, so a formally empty shell has one too.", "Energies are from the Fermi level, and states are counted down to −12 eV, or −17 for Al 3p. A shell may have gaps between its marks, so its centre is a mean and needn't be a level. Weight in a distant band can pull a mark far out, and the centre too.", "Densities of states are of both spins, and are converged to about 5%, except beside narrow peaks and in dips. Those at the Fermi level are averaged over about 0.1 eV, so beside a steep edge they take in its tail.", "The rest of the states lies in shells that aren't named, such as most elements' outer s, or in no orbital, as between the atoms. Most metals' empty p shells aren't projected on, so their neighbours' counts and shares take in part of that weight.", "These states are calculated without spin–orbit coupling, which would split Ir 5d."], "structure": {"cell": {"a": 2.977, "c": 12.639}, "sites": [["Ir", "1a", 0, 0, 0], ["Pd", "1b", 0, 0, 0.5], ["Pd", "2g", 0, 0, 0.2484], ["Al", "2h", 0.5, 0.5, 0.1219], ["Al", "2h", 0.5, 0.5, 0.3749]], "relaxed_in": "r²SCAN", "starting_structure": "a calculated one from the Alexandria database"}, "values": {"filled_shells": {"Ir 5d": {"electrons_per_atom": 8.2, "centre_eV": -3.81, "lower_mark_eV": -6.5, "upper_mark_eV": -1.9}, "Pd 4d": {"electrons_per_atom": 9.4, "centre_eV": -4.21, "lower_mark_eV": -6.2, "upper_mark_eV": -2.4}, "Al 3p": {"electrons_per_atom": 2.2, "centre_eV": -4.68, "lower_mark_eV": -8.4, "upper_mark_eV": -0.9}}, "states_at_the_fermi_level_per_eV_per_atom": 0.28, "mean_states_per_eV_per_atom_in_ranges_from_the_fermi_level": {"−1.5 to 0 eV": 0.32, "−0.3 to 0 eV": 0.29, "0 to 0.3 eV": 0.28, "0 to 1.5 eV": 0.28}, "shares_at_the_fermi_level_percent": {"Al 3p": 43, "Pd 4d": 26, "Ir 5d": 12, "the rest": 19}, "states_at_the_fermi_level_per_eV_per_atom_of_its_element": {"Ir 5d": 0.27, "Pd 4d": 0.2, "Al 3p": 0.24}}, "ground_state": {"method": "r²SCAN", "program": "our DFT code", "energy_above_hull_meV_per_atom": 33, "magnetic_order": "none"}, "notes_on_the_results": {"notes": ["Within 1.5 eV of the Fermi level the density of states, per eV and atom and averaged over about 0.1 eV, is highest (0.40) at −0.85 eV. Within 1.5 eV of the Fermi level it is lowest (0.21) at the lower end of that range."]}, "run_times": {"this_property": ["Our DFT code, r²SCAN single point with density of states (8 atoms, 432 k-points, 2,904-point k-mesh for the density of states): 11 s on 16 vCPUs (AMD EPYC)."]}}